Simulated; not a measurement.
{"formula": "BaCaCuSb2", "space_group": "Cmc2_1", "property": "optical response and colour of a metal", "method": {"name": "r²SCAN+rVV10", "program": "dft", "known_error": "In our tests on 21 metals, its reflectance near 633 nm missed the measured one by 4 percentage points in the median, but by 19 to 28 in copper, TiN and AuAl₂, and in an earlier test by 38 in VN."}, "notes": ["The spectrum is that of independent particles, without local fields or spin–orbit coupling. The free electrons' damping isn't calculated, but taken as 0.1 eV. The transitions between bands are smeared by 0.1 eV, and their lifetimes, which would smooth peaks and dips, are left out.", "A reflectance is a flat surface's at normal incidence, and the colour is that of its mirror reflection in daylight. They and ε are means over polarisations. The film is free-standing and has that mean ε, and the sunlight is AM1.5G. The sphere is far smaller than the wavelength, and a value for a range is a mean over photon energy.", "r²SCAN+rVV10 puts the filled d bands of Cu too high, so any transitions from them begin too low, in a true metal by some tenths of an eV.", "The lowest plasmon is taken as the first energy at which ε₁ rises through zero with an ε₂ under 2, or under 5 if that zero is sharp. The strongest peak of energy loss can lie far higher."], "structure": {"cell": {"a": 4.635, "b": 17.874, "c": 7.236}, "sites": [["Ba", "4a", 0, 0.207, 0], ["Ca", "4a", 0, 0.0131, 0.2617], ["Cu", "4a", 0, 0.4159, 0.1162], ["Sb", "4a", 0, 0.1497, 0.5297], ["Sb", "4a", 0, 0.441, 0.4859]], "relaxed_in": "r²SCAN+rVV10", "starting_structure": "a calculated one from the Open Quantum Materials Database"}, "values": {"unscreened_plasma_energy_of_free_electrons_eV": 2.42, "least_unscreened_plasma_energy_over_polarisations_eV": 1.61, "polarisation_of_plasmon_and_onset": "along a", "lowest_plasmon_eV": 1.28, "interband_onset_eV": null, "width_of_clear_window_above_plasmon_eV": 0.0, "reflectance_percent": {"450 nm": 34, "550 nm": 32, "633 nm": 29, "650 nm": 28}, "permittivity_at_633_nm": {"ε1": 7.9, "ε2": 5.9}, "interband_ε2": {"0.5 eV": 22, "0.75 eV": 13, "1 eV": 7.2, "1.25 eV": 3.8, "1.5 eV": 4.1, "2 eV": 6.1, "3 eV": 9.2, "5 eV": 7.2}, "colour_CIELAB": {"L*": 62, "a*": 1, "b*": -3, "C*": 3}, "sunlight_absorbed_by_an_opaque_piece_percent": 65, "daylight_through_a_10_nm_film_percent": 49, "width_of_hyperbolic_range_eV": 0.0, "absorption_of_a_small_sphere_in_water_um2_per_um3": {"400 to 700 nm": 11, "700 to 1350 nm": 10}, "mean_interband_ε2_from_800_to_2500_nm": 9.2}, "ground_state": {"method": "r²SCAN+rVV10", "program": "dft", "energy_above_hull_meV_per_atom": 87, "magnetic_order": "none"}, "notes_on_the_results": {"notes": ["The free electrons' plasma energy is 2.42 eV (2.9 along a, 1.6 along b and 2.6 along c). The plasmon is given for light polarised along a, where the crystal conducts best. With the transitions between bands, the lowest plasmon lies at 1.28 eV, where that polarisation's ε₁ rises through zero and ε₂, with the free electrons' part, is 2.6. With such a loss a zero counts only if its width is under a fifth of its energy, and this one's width is 0.25 eV, which depends on the assumed damping. By axis, the lowest plasmons are: 1.28 eV along a, none under 8 eV (a zero at 0.37 eV is too damped) along b and none under 8 eV (a zero at 1.07 eV is too damped) along c.", "Up to 8 eV, the mean ε₂ of the transitions between bands has a local peak of 11 at 3.5 eV. For light polarised along a, the ε₂ of the transitions between bands is already over 1 at 0.3 eV, the lowest energy that is looked at, so no onset is given. It is over 1 at the plasmon, so no clear window, in which it would stay under 1, opens there.", "At 633 nm, depending on the polarisation, it reflects 24% along a, 31% along b and 32% along c, a contrast of 8 points.", "Between 0.5 and 5 eV, a small sphere of it in water absorbs with its most prominent peak at 1.15 eV, where its cross-section for each volume is 17 μm² per μm³ and ε is −2.7 + 3.9i for the polarisation that absorbs most. By 5 eV that cross-section has risen further, to 63. The sphere's plasmon needs ε₁ near −3.5 and a small ε₂.", "From 4.15 eV to 4.99 eV, ε₁ is negative for one polarisation and positive for another, and that is the widest of several such stretches. But to count as hyperbolic it has to be larger in size than ε₂ in both, and no such range is 0.05 eV wide. Within that stretch it comes nearest at 4.64 eV, where ε is 0.73 + 7.8i along a, −0.76 + 7.9i along b and 0.63 + 7.0i along c."]}, "run_times": {"this_property": ["r²SCAN+rVV10 single point with independent-particle optics (10 atoms, 200 k-points, 100-point k-mesh for the optics, 171 bands, k·p interpolation between the k-points): 83 s on 4 vCPUs (AMD EPYC)."]}}